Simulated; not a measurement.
{"material": "amorphous P₀.₆Ti₀.₄O₂.₃ on GaN", "family": "amorphous insulators on GaN and silicon carbide", "design": {"channel": "GaN", "host": "P", "guest": "Ti", "share": 0.4, "nitrogen": 0}, "what": "one periodic stack of amorphous P₀.₆Ti₀.₄O₂.₃ and GaN(0001), with two interfaces", "formula": "Ga120Ti13H18N120O85P20", "method": "Quenched from the melt with the learned potential PET-MAD, and partly relaxed in r²SCAN with the channel's inner planes held. The barriers use this stack's line-up, HSE06 edges for the channel, and dielectric-dependent PBE0 edges for the vibrating glass. The channel is two mirrored halves, whose backs are capped with hydrogen and face each other across a gap.", "check_against_measurements": {"summary": "Barriers for holes were compared with 18 photoemission values from three groups, mostly of simple oxides on GaN. A change of insulator within one group's values was 0.63 eV off, against 1.03 eV for predicting no change, but among the metal oxides alone it was hardly better than predicting no change. Barriers for electrons failed the same check (1.6 eV off, no better than no change), and oxynitrides, the interface's own dipole and the other properties are unchecked.", "properties": {"barrier for holes": {"bar": "missed, with an error in a change of 0.63 eV, where 0.5 was allowed and predicting no change gives 1.03", "least_change_taken_as_resolved": "0.65 eV"}}, "failed": {"barrier for electrons": "an error in a change of 1.63 eV, against a bar of 0.50 and 1.60 for predicting no change"}}, "known_limit": "Against 12 measured cases on GaN and SiC, ten of this method's conduction edges were within about 0.8 eV, as often high as low. MgO's was about 3 eV too low, and that of an oxide of Al and Ti 1.5 eV too high. So a change in the barrier for electrons between insulators was no better than predicting none.", "caveats": ["By our own rule, a cell is partly crystallised if its cations' strongest Bragg peak is over half a perfect crystal's. Glassy ones have 0.15 to 0.4 of it, and some lie between.", "The hybrid's gaps of these glasses can miss those of real films by about 2 eV either way. Silica's is 9.9 eV against a measured 8.9 (Afanas'ev and Stesmans, 2000), and MgO's barriers on GaN are 2.3 eV for holes and 0.1 for electrons, against a measured 1.2 and 2.8 (Supardan and colleagues, 2019)."], "quench_ps": 13.8, "partly_crystallised": false, "strongest_bragg_peak_of_the_cations": 0.201, "barriers_ev": {"electrons": 1.624, "holes": 1.525}, "r2scan_gap_at_one_k_point_ev": 2.16, "largest_force_left_ev_angstrom": 0.033, "structure_from_learned_potential": {"lattice_angstrom": [[9.567, 5.524, 0.0], [-9.567, 5.524, 0.0], [0.0, 0.0, 47.405]], "sites_fractional": [["Ga", 0.9992, 0.5006, 0.5891], ["Ga", 0.165, 0.8341, 0.5904], ["Ga", 0.9974, 0.0008, 0.592], ["Ga", 0.1622, 0.3302, 0.5909], ["Ga", 0.3313, 0.6691, 0.5923], ["Ga", 0.3294, 0.164, 0.5907], ["Ga", 0.495, 0.5018, 0.5965], ["Ga", 0.6654, 0.8326, 0.5939], ["Ga", 0.4972, 0.9987, 0.5912], ["Ga", 0.6666, 0.3337, 0.591], ["Ga", 0.8288, 0.664, 0.5899], ["Ga", 0.8316, 0.1654, 0.5903], ["N", 0.1656, 0.6671, 0.5776], ["N", 0.332, 0.0002, 0.5773], ["N", 0.1624, 0.1639, 0.5771], ["N", 0.3312, 0.502, 0.5801], ["N", 0.5007, 0.8326, 0.579], ["N", 0.4997, 0.3352, 0.5796], ["N", 0.6637, 0.6664, 0.5776], ["N", 0.832, 0.9997, 0.5778], ["N", 0.6628, 0.1641, 0.5782], ["N", 0.8317, 0.4998, 0.5769], ["N", 0.9981, 0.8333, 0.5789], ["N", 0.9995, 0.333, 0.5771], ["Ga", 0.1671, 0.6667, 0.5367], ["Ga", 0.3335, 0.0005, 0.5367], ["Ga", 0.1657, 0.1659, 0.5367], ["Ga", 0.3342, 0.5007, 0.5381], ["Ga", 0.501, 0.8331, 0.5376], ["Ga", 0.5003, 0.3347, 0.5379], ["Ga", 0.6654, 0.6666, 0.5373], ["Ga", 0.833, 0.9994, 0.5371], ["Ga", 0.666, 0.1662, 0.537], ["Ga", 0.8328, 0.5, 0.5363], ["Ga", 0.9997, 0.8336, 0.5372], ["Ga", 0.0004, 0.3329, 0.5365], ["N", 0.0, 0.5, 0.5236], ["N", 0.1667, 0.8333, 0.5236], ["N", 0.0, 0.0, 0.5236], ["N", 0.1667, 0.3333, 0.5236], ["N", 0.3333, 0.6667, 0.5236], ["N", 0.3333, 0.1667, 0.5236], ["N", 0.5, 0.5, 0.5236], ["N", 0.6667, 0.8333, 0.5236], ["N", 0.5, 0.0, 0.5236], ["N", 0.6667, 0.3333, 0.5236], ["N", 0.8333, 0.6667, 0.5236], ["N", 0.8333, 0.1667, 0.5236], ["Ga", 0.0, 0.5, 0.4823], ["Ga", 0.1667, 0.8333, 0.4823], ["Ga", 0.0, 0.0, 0.4823], ["Ga", 0.1667, 0.3333, 0.4823], ["Ga", 0.3333, 0.6667, 0.4823], ["Ga", 0.3333, 0.1667, 0.4823], ["Ga", 0.5, 0.5, 0.4823], ["Ga", 0.6667, 0.8333, 0.4823], ["Ga", 0.5, 0.0, 0.4823], ["Ga", 0.6667, 0.3333, 0.4823], ["Ga", 0.8333, 0.6667, 0.4823], ["Ga", 0.8333, 0.1667, 0.4823], ["N", 0.1667, 0.6667, 0.4688], ["N", 0.3333, 1.0, 0.4688], ["N", 0.1667, 0.1667, 0.4688], ["N", 0.3333, 0.5, 0.4688], ["N", 0.5, 0.8333, 0.4688], ["N", 0.5, 0.3333, 0.4688], ["N", 0.6667, 0.6667, 0.4688], ["N", 0.8333, 1.0, 0.4688], ["N", 0.6667, 0.1667, 0.4688], ["N", 0.8333, 0.5, 0.4688], ["N", 0.0, 0.8333, 0.4688], ["N", 1.0, 0.3333, 0.4688], ["Ga", 0.1667, 0.6667, 0.4275], ["Ga", 0.3333, 1.0, 0.4275], ["Ga", 0.1667, 0.1667, 0.4275], ["Ga", 0.3333, 0.5, 0.4275], ["Ga", 0.5, 0.8333, 0.4275], ["Ga", 0.5, 0.3333, 0.4275], ["Ga", 0.6667, 0.6667, 0.4275], ["Ga", 0.8333, 1.0, 0.4275], ["Ga", 0.6667, 0.1667, 0.4275], ["Ga", 0.8333, 0.5, 0.4275], ["Ga", 0.0, 0.8333, 0.4275], ["Ga", 1.0, 0.3333, 0.4275], ["N", 0.0, 0.5, 0.414], ["N", 0.1667, 0.8333, 0.414], ["N", 0.0, 0.0, 0.414], ["N", 0.1667, 0.3333, 0.414], ["N", 0.3333, 0.6667, 0.414], ["N", 0.3333, 0.1667, 0.414], ["N", 0.5, 0.5, 0.414], ["N", 0.6667, 0.8333, 0.414], ["N", 0.5, 0.0, 0.414], ["N", 0.6667, 0.3333, 0.414], ["N", 0.8333, 0.6667, 0.414], ["N", 0.8333, 0.1667, 0.414], ["Ga", 0.0, 0.5, 0.3727], ["Ga", 0.1667, 0.8333, 0.3727], ["Ga", 0.0, 0.0, 0.3727], ["Ga", 0.1667, 0.3333, 0.3727], ["Ga", 0.3333, 0.6667, 0.3727], ["Ga", 0.3333, 0.1667, 0.3727], ["Ga", 0.5, 0.5, 0.3727], ["Ga", 0.6667, 0.8333, 0.3727], ["Ga", 0.5, 0.0, 0.3727], ["Ga", 0.6667, 0.3333, 0.3727], ["Ga", 0.8333, 0.6667, 0.3727], ["Ga", 0.8333, 0.1667, 0.3727], ["N", 0.1667, 0.6667, 0.3592], ["N", 0.3333, 1.0, 0.3592], ["N", 0.1667, 0.1667, 0.3592], ["N", 0.3333, 0.5, 0.3592], ["N", 0.5, 0.8333, 0.3592], ["N", 0.5, 0.3333, 0.3592], ["N", 0.6667, 0.6667, 0.3592], ["N", 0.8333, 1.0, 0.3592], ["N", 0.6667, 0.1667, 0.3592], ["N", 0.8333, 0.5, 0.3592], ["N", 0.0, 0.8333, 0.3592], ["N", 1.0, 0.3333, 0.3592], ["H", 0.3333, 1.0, 0.3377], ["H", 0.1667, 0.1667, 0.3377], ["H", 0.3333, 0.5, 0.3377], ["H", 0.5, 0.8333, 0.3377], ["H", 0.6667, 0.6667, 0.3377], ["H", 0.6667, 0.1667, 0.3377], ["H", 0.8333, 0.5, 0.3377], ["H", 0.0, 0.8333, 0.3377], ["H", 1.0, 0.3333, 0.3377], ["Ga", 0.002, 0.4972, 0.9999], ["Ga", 0.1681, 0.8348, 0.0007], ["Ga", 0.9945, 0.9994, 0.9987], ["Ga", 0.167, 0.3322, 0.0013], ["Ga", 0.3303, 0.6616, 0.9998], ["Ga", 0.3356, 0.1638, 0.0015], ["Ga", 0.4949, 0.4932, 0.0016], ["Ga", 0.6669, 0.8329, 0.0009], ["Ga", 0.4989, 0.9979, 0.0008], ["Ga", 0.6652, 0.329, 0.0011], ["Ga", 0.8339, 0.6648, 0.9976], ["Ga", 0.8322, 0.1649, 0.0033], ["N", 0.1658, 0.6672, 0.0134], ["N", 0.3332, 0.9976, 0.0153], ["N", 0.1655, 0.1628, 0.0122], ["N", 0.3322, 0.4988, 0.0149], ["N", 0.4973, 0.8288, 0.0128], ["N", 0.4991, 0.3291, 0.0154], ["N", 0.6669, 0.6637, 0.012], ["N", 0.8323, 0.997, 0.0155], ["N", 0.664, 0.1627, 0.0146], ["N", 0.8354, 0.5001, 0.0122], ["N", 0.9979, 0.8331, 0.0118], ["N", 0.9991, 0.3314, 0.0148], ["Ga", 0.1669, 0.6669, 0.0546], ["Ga", 0.3335, 0.9998, 0.0555], ["Ga", 0.1663, 0.1659, 0.0543], ["Ga", 0.3333, 0.5002, 0.0553], ["Ga", 0.4994, 0.8325, 0.0545], ["Ga", 0.4998, 0.3325, 0.0555], ["Ga", 0.6673, 0.6663, 0.0541], ["Ga", 0.8336, 0.9995, 0.0556], ["Ga", 0.6658, 0.166, 0.0553], ["Ga", 0.8341, 0.5006, 0.0541], ["Ga", 0.9995, 0.8335, 0.0539], ["Ga", 0.0001, 0.3336, 0.0553], ["N", 0.0, 0.5, 0.0683], ["N", 0.1667, 0.8333, 0.0683], ["N", 0.0, 0.0, 0.0683], ["N", 0.1667, 0.3333, 0.0683], ["N", 0.3333, 0.6667, 0.0683], ["N", 0.3333, 0.1667, 0.0683], ["N", 0.5, 0.5, 0.0683], ["N", 0.6667, 0.8333, 0.0683], ["N", 0.5, 0.0, 0.0683], ["N", 0.6667, 0.3333, 0.0683], ["N", 0.8333, 0.6667, 0.0683], ["N", 0.8333, 0.1667, 0.0683], ["Ga", 0.0, 0.5, 0.1096], ["Ga", 0.1667, 0.8333, 0.1096], ["Ga", 0.0, 0.0, 0.1096], ["Ga", 0.1667, 0.3333, 0.1096], ["Ga", 0.3333, 0.6667, 0.1096], ["Ga", 0.3333, 0.1667, 0.1096], ["Ga", 0.5, 0.5, 0.1096], ["Ga", 0.6667, 0.8333, 0.1096], ["Ga", 0.5, 0.0, 0.1096], ["Ga", 0.6667, 0.3333, 0.1096], ["Ga", 0.8333, 0.6667, 0.1096], ["Ga", 0.8333, 0.1667, 0.1096], ["N", 0.1667, 0.6667, 0.1231], ["N", 0.3333, 1.0, 0.1231], ["N", 0.1667, 0.1667, 0.1231], ["N", 0.3333, 0.5, 0.1231], ["N", 0.5, 0.8333, 0.1231], ["N", 0.5, 0.3333, 0.1231], ["N", 0.6667, 0.6667, 0.1231], ["N", 0.8333, 1.0, 0.1231], ["N", 0.6667, 0.1667, 0.1231], ["N", 0.8333, 0.5, 0.1231], ["N", 0.0, 0.8333, 0.1231], ["N", 1.0, 0.3333, 0.1231], ["Ga", 0.1667, 0.6667, 0.1644], ["Ga", 0.3333, 1.0, 0.1644], ["Ga", 0.1667, 0.1667, 0.1644], ["Ga", 0.3333, 0.5, 0.1644], ["Ga", 0.5, 0.8333, 0.1644], ["Ga", 0.5, 0.3333, 0.1644], ["Ga", 0.6667, 0.6667, 0.1644], ["Ga", 0.8333, 1.0, 0.1644], ["Ga", 0.6667, 0.1667, 0.1644], ["Ga", 0.8333, 0.5, 0.1644], ["Ga", 0.0, 0.8333, 0.1644], ["Ga", 1.0, 0.3333, 0.1644], ["N", 0.0, 0.5, 0.1779], ["N", 0.1667, 0.8333, 0.1779], ["N", 0.0, 0.0, 0.1779], ["N", 0.1667, 0.3333, 0.1779], ["N", 0.3333, 0.6667, 0.1779], ["N", 0.3333, 0.1667, 0.1779], ["N", 0.5, 0.5, 0.1779], ["N", 0.6667, 0.8333, 0.1779], ["N", 0.5, 0.0, 0.1779], ["N", 0.6667, 0.3333, 0.1779], ["N", 0.8333, 0.6667, 0.1779], ["N", 0.8333, 0.1667, 0.1779], ["Ga", 0.0, 0.5, 0.2191], ["Ga", 0.1667, 0.8333, 0.2191], ["Ga", 0.0, 0.0, 0.2191], ["Ga", 0.1667, 0.3333, 0.2191], ["Ga", 0.3333, 0.6667, 0.2191], ["Ga", 0.3333, 0.1667, 0.2191], ["Ga", 0.5, 0.5, 0.2191], ["Ga", 0.6667, 0.8333, 0.2191], ["Ga", 0.5, 0.0, 0.2191], ["Ga", 0.6667, 0.3333, 0.2191], ["Ga", 0.8333, 0.6667, 0.2191], ["Ga", 0.8333, 0.1667, 0.2191], ["N", 0.1667, 0.6667, 0.2327], ["N", 0.3333, 1.0, 0.2327], ["N", 0.1667, 0.1667, 0.2327], ["N", 0.3333, 0.5, 0.2327], ["N", 0.5, 0.8333, 0.2327], ["N", 0.5, 0.3333, 0.2327], ["N", 0.6667, 0.6667, 0.2327], ["N", 0.8333, 1.0, 0.2327], ["N", 0.6667, 0.1667, 0.2327], ["N", 0.8333, 0.5, 0.2327], ["N", 0.0, 0.8333, 0.2327], ["N", 1.0, 0.3333, 0.2327], ["H", 0.3333, 1.0, 0.2542], ["H", 0.1667, 0.1667, 0.2542], ["H", 0.3333, 0.5, 0.2542], ["H", 0.5, 0.8333, 0.2542], ["H", 0.6667, 0.6667, 0.2542], ["H", 0.6667, 0.1667, 0.2542], ["H", 0.8333, 0.5, 0.2542], ["H", 0.0, 0.8333, 0.2542], ["H", 1.0, 0.3333, 0.2542], ["O", 0.6704, 0.5729, 0.832], ["O", 0.7973, 0.0232, 0.9205], ["O", 0.8689, 0.0857, 0.7982], ["Ti", 0.3679, 0.273, 0.8801], ["P", 0.6968, 0.8716, 0.8518], ["Ti", 0.5302, 0.3548, 0.9446], ["O", 0.0909, 0.6767, 0.7807], ["O", 0.4799, 0.3214, 0.7016], ["Ti", 0.2828, 0.8025, 0.7649], ["O", 0.805, 0.6419, 0.629], ["O", 0.3428, 0.312, 0.8378], ["O", 0.5209, 0.4328, 0.7904], ["P", 0.8316, 0.947, 0.6486], ["P", 0.9291, 0.7757, 0.7177], ["O", 0.2216, 0.4563, 0.8484], ["O", 0.3597, 0.8679, 0.8753], ["O", 0.2751, 0.7547, 0.7291], ["Ti", 0.6838, 0.5941, 0.873], ["O", 0.6025, 0.5089, 0.7401], ["O", 0.4622, 0.4415, 0.965], ["O", 0.919, 0.567, 0.9188], ["O", 0.7939, 0.3181, 0.9022], ["O", 0.8856, 0.242, 0.7121], ["O", 0.6466, 0.7494, 0.8718], ["P", 0.5131, 0.3831, 0.7587], ["O", 0.7547, 0.379, 0.7116], ["O", 0.1681, 0.4758, 0.9192], ["P", 0.1671, 0.4854, 0.9511], ["P", 0.3022, 0.4198, 0.8276], ["P", 0.8454, 0.3441, 0.638], ["O", 0.5824, 0.6553, 0.6278], ["O", 0.8477, 0.2136, 0.6283], ["O", 0.6556, 0.6974, 0.7882], ["O", 0.8605, 0.6826, 0.9578], ["O", 0.4612, 0.9819, 0.962], ["O", 0.1605, 0.3521, 0.963], ["P", 0.8223, 0.6311, 0.9274], ["Ti", 0.1191, 0.3799, 0.8838], ["P", 0.2783, 0.2733, 0.6405], ["O", 0.0586, 0.7829, 0.7033], ["O", 0.2763, 0.1414, 0.6286], ["O", 0.5785, 0.2904, 0.7602], ["Ti", 0.2357, 0.1813, 0.7998], ["O", 0.3746, 0.1363, 0.7968], ["P", 0.8844, 0.4683, 0.8913], ["O", 0.6311, 0.9128, 0.7808], ["O", 0.1106, 0.1906, 0.7185], ["O", 0.173, 0.8977, 0.7601], ["O", 0.9499, 0.2287, 0.883], ["O", 0.2262, 0.3547, 0.8], ["O", 0.1559, 0.2904, 0.6292], ["O", 0.9599, 0.9757, 0.6311], ["O", 0.018, 0.493, 0.8781], ["O", 0.7134, 0.9342, 0.6299], ["O", 0.5666, 0.8236, 0.8308], ["O", 0.641, 0.1338, 0.6903], ["O", 0.0895, 0.0775, 0.7775], ["Ti", 0.2935, 0.2165, 0.7095], ["O", 0.7073, 0.3364, 0.6295], ["O", 0.6296, 0.5338, 0.6679], ["O", 0.1972, 0.8753, 0.9621], ["O", 0.1102, 0.0764, 0.8284], ["O", 0.5695, 0.0808, 0.8972], ["O", 0.4428, 0.5599, 0.8207], ["O", 0.4149, 0.3989, 0.6311], ["P", 0.8156, 0.0093, 0.9521], ["O", 0.3296, 0.9873, 0.9187], ["Ti", 0.965, 0.9808, 0.8066], ["P", 0.7684, 0.0628, 0.7743], ["O", 0.6466, 0.3156, 0.9634], ["O", 0.718, 0.1668, 0.7739], ["O", 0.6904, 0.8699, 0.9624], ["O", 0.284, 0.0496, 0.7092], ["O", 0.8334, 0.7307, 0.9044], ["Ti", 0.2489, 0.8728, 0.7051], ["Ti", 0.932, 0.0956, 0.7132], ["O", 0.9737, 0.4788, 0.6278], ["O", 0.4312, 0.979, 0.7589], ["O", 0.4293, 0.2653, 0.9141], ["O", 0.3282, 0.7075, 0.631], ["P", 0.586, 0.5788, 0.8072], ["O", 0.0375, 0.4916, 0.9619], ["O", 0.3788, 0.1075, 0.8718], ["O", 0.9527, 0.0117, 0.9604], ["O", 0.7709, 0.795, 0.6628], ["O", 0.8194, 0.0352, 0.7467], ["O", 0.8031, 0.6567, 0.705], ["O", 0.3531, 0.1361, 0.9621], ["O", 0.8707, 0.0418, 0.6742], ["P", 0.6926, 0.65, 0.6463], ["O", 0.1885, 0.8317, 0.6291], ["O", 0.2155, 0.2861, 0.8888], ["O", 0.9249, 0.7209, 0.7494], ["O", 0.8221, 0.89, 0.8356], ["O", 0.8623, 0.3551, 0.6703], ["P", 0.337, 0.9944, 0.951], ["O", 0.3581, 0.3005, 0.7504], ["Ti", 0.6523, 0.4659, 0.7036], ["P", 0.0388, 0.778, 0.7734], ["P", 0.3237, 0.8393, 0.6398], ["O", 0.8142, 0.137, 0.965], ["O", 0.2588, 0.2553, 0.6725], ["P", 0.7722, 0.261, 0.6971], ["O", 0.9345, 0.9133, 0.7176], ["O", 0.6703, 0.5119, 0.9245], ["O", 0.5153, 0.4626, 0.8777], ["O", 0.9755, 0.8138, 0.7979], ["O", 0.5255, 0.0132, 0.8134], ["O", 0.3177, 0.8454, 0.6724], ["O", 0.7175, 0.006, 0.8645], ["P", 0.4138, 0.0061, 0.888], ["P", 0.5231, 0.8799, 0.8052], ["O", 0.2998, 0.6187, 0.9616], ["Ti", 0.7653, 0.133, 0.8947], ["Ti", 0.5173, 0.1243, 0.7815], ["O", 0.4548, 0.9719, 0.6296], ["O", 0.7969, 0.5065, 0.8721], ["O", 0.3833, 0.7648, 0.7942]]}, "structure_after_r2scan": {"lattice_angstrom": [[9.567, 5.524, 0.0], [-9.567, 5.524, 0.0], [0.0, 0.0, 47.405]], "sites_fractional": [["Ga", 1.0, 0.5005, 0.5892], ["Ga", 0.1655, 0.8339, 0.5905], ["Ga", 0.9979, 0.0006, 0.5921], ["Ga", 0.1631, 0.3298, 0.5912], ["Ga", 0.3321, 0.6689, 0.5921], ["Ga", 0.33, 0.1639, 0.5907], ["Ga", 0.4957, 0.5015, 0.597], ["Ga", 0.6667, 0.8333, 0.5939], ["Ga", 0.4977, 0.9985, 0.5912], ["Ga", 0.6673, 0.3336, 0.591], ["Ga", 0.8296, 0.664, 0.5897], ["Ga", 0.8324, 0.1658, 0.5904], ["N", 0.166, 0.667, 0.5776], ["N", 0.3325, 0.0002, 0.5774], ["N", 0.1629, 0.1636, 0.5771], ["N", 0.3322, 0.5017, 0.5802], ["N", 0.5018, 0.8328, 0.5789], ["N", 0.5004, 0.3353, 0.5798], ["N", 0.6644, 0.6669, 0.5778], ["N", 0.833, 0.0004, 0.5779], ["N", 0.6634, 0.164, 0.5782], ["N", 0.8325, 0.4998, 0.5769], ["N", 0.999, 0.8337, 0.5789], ["N", 0.0007, 0.3331, 0.5772], ["Ga", 0.1671, 0.6667, 0.5367], ["Ga", 0.3336, 0.0006, 0.5367], ["Ga", 0.1656, 0.1659, 0.5367], ["Ga", 0.3343, 0.5006, 0.5381], ["Ga", 0.5012, 0.8332, 0.5376], ["Ga", 0.5004, 0.3348, 0.538], ["Ga", 0.6655, 0.6666, 0.5374], ["Ga", 0.8331, 0.9995, 0.5372], ["Ga", 0.666, 0.1661, 0.537], ["Ga", 0.833, 0.5, 0.5363], ["Ga", 0.9999, 0.8338, 0.5372], ["Ga", 0.0006, 0.333, 0.5366], ["N", 0.0, 0.5, 0.5236], ["N", 0.1667, 0.8333, 0.5236], ["N", 0.0, 0.0, 0.5236], ["N", 0.1667, 0.3333, 0.5236], ["N", 0.3333, 0.6667, 0.5236], ["N", 0.3333, 0.1667, 0.5236], ["N", 0.5, 0.5, 0.5236], ["N", 0.6667, 0.8333, 0.5236], ["N", 0.5, 0.0, 0.5236], ["N", 0.6667, 0.3333, 0.5236], ["N", 0.8333, 0.6667, 0.5236], ["N", 0.8333, 0.1667, 0.5236], ["Ga", 0.0, 0.5, 0.4823], ["Ga", 0.1667, 0.8333, 0.4823], ["Ga", 0.0, 0.0, 0.4823], ["Ga", 0.1667, 0.3333, 0.4823], ["Ga", 0.3333, 0.6667, 0.4823], ["Ga", 0.3333, 0.1667, 0.4823], ["Ga", 0.5, 0.5, 0.4823], ["Ga", 0.6667, 0.8333, 0.4823], ["Ga", 0.5, 0.0, 0.4823], ["Ga", 0.6667, 0.3333, 0.4823], ["Ga", 0.8333, 0.6667, 0.4823], ["Ga", 0.8333, 0.1667, 0.4823], ["N", 0.1667, 0.6667, 0.4688], ["N", 0.3333, 1.0, 0.4688], ["N", 0.1667, 0.1667, 0.4688], ["N", 0.3333, 0.5, 0.4688], ["N", 0.5, 0.8333, 0.4688], ["N", 0.5, 0.3333, 0.4688], ["N", 0.6667, 0.6667, 0.4688], ["N", 0.8333, 1.0, 0.4688], ["N", 0.6667, 0.1667, 0.4688], ["N", 0.8333, 0.5, 0.4688], ["N", 0.0, 0.8333, 0.4688], ["N", 1.0, 0.3333, 0.4688], ["Ga", 0.1667, 0.6667, 0.4275], ["Ga", 0.3333, 1.0, 0.4275], ["Ga", 0.1667, 0.1667, 0.4275], ["Ga", 0.3333, 0.5, 0.4275], ["Ga", 0.5, 0.8333, 0.4275], ["Ga", 0.5, 0.3333, 0.4275], ["Ga", 0.6667, 0.6667, 0.4275], ["Ga", 0.8333, 1.0, 0.4275], ["Ga", 0.6667, 0.1667, 0.4275], ["Ga", 0.8333, 0.5, 0.4275], ["Ga", 0.0, 0.8333, 0.4275], ["Ga", 1.0, 0.3333, 0.4275], ["N", 0.0, 0.5, 0.414], ["N", 0.1667, 0.8333, 0.414], ["N", 0.0, 0.0, 0.414], ["N", 0.1667, 0.3333, 0.414], ["N", 0.3333, 0.6667, 0.414], ["N", 0.3333, 0.1667, 0.414], ["N", 0.5, 0.5, 0.414], ["N", 0.6667, 0.8333, 0.414], ["N", 0.5, 0.0, 0.414], ["N", 0.6667, 0.3333, 0.414], ["N", 0.8333, 0.6667, 0.414], ["N", 0.8333, 0.1667, 0.414], ["Ga", 0.0, 0.5, 0.3727], ["Ga", 0.1667, 0.8333, 0.3727], ["Ga", 0.0, 0.0, 0.3727], ["Ga", 0.1667, 0.3333, 0.3727], ["Ga", 0.3333, 0.6667, 0.3727], ["Ga", 0.3333, 0.1667, 0.3727], ["Ga", 0.5, 0.5, 0.3727], ["Ga", 0.6667, 0.8333, 0.3727], ["Ga", 0.5, 0.0, 0.3727], ["Ga", 0.6667, 0.3333, 0.3727], ["Ga", 0.8333, 0.6667, 0.3727], ["Ga", 0.8333, 0.1667, 0.3727], ["N", 0.1667, 0.6667, 0.3592], ["N", 0.3333, 1.0, 0.3592], ["N", 0.1667, 0.1667, 0.3592], ["N", 0.3333, 0.5, 0.3592], ["N", 0.5, 0.8333, 0.3592], ["N", 0.5, 0.3333, 0.3592], ["N", 0.6667, 0.6667, 0.3592], ["N", 0.8333, 1.0, 0.3592], ["N", 0.6667, 0.1667, 0.3592], ["N", 0.8333, 0.5, 0.3592], ["N", 0.0, 0.8333, 0.3592], ["N", 1.0, 0.3333, 0.3592], ["H", 0.3333, 1.0, 0.3377], ["H", 0.1667, 0.1667, 0.3377], ["H", 0.3333, 0.5, 0.3377], ["H", 0.5, 0.8333, 0.3377], ["H", 0.6667, 0.6667, 0.3377], ["H", 0.6667, 0.1667, 0.3377], ["H", 0.8333, 0.5, 0.3377], ["H", 0.0, 0.8333, 0.3377], ["H", 1.0, 0.3333, 0.3377], ["Ga", 0.0024, 0.4982, 0.9998], ["Ga", 0.1686, 0.8359, 0.0004], ["Ga", 0.9953, 0.0009, 0.9987], ["Ga", 0.1675, 0.3335, 0.001], ["Ga", 0.3309, 0.6627, 0.9997], ["Ga", 0.3359, 0.1645, 0.0016], ["Ga", 0.4967, 0.4958, 0.0017], ["Ga", 0.6681, 0.8349, 0.0004], ["Ga", 0.4993, 0.999, 0.0007], ["Ga", 0.6652, 0.3299, 0.001], ["Ga", 0.8348, 0.6661, 0.9977], ["Ga", 0.8328, 0.1664, 0.0031], ["N", 0.1665, 0.6685, 0.0133], ["N", 0.3337, 0.9984, 0.0153], ["N", 0.1661, 0.1643, 0.0122], ["N", 0.3329, 0.4999, 0.0148], ["N", 0.4982, 0.8301, 0.0126], ["N", 0.4992, 0.3303, 0.0153], ["N", 0.6687, 0.6664, 0.0121], ["N", 0.8331, 0.9985, 0.0154], ["N", 0.6645, 0.1636, 0.0145], ["N", 0.8359, 0.5011, 0.0121], ["N", 0.999, 0.8345, 0.0117], ["N", 0.0001, 0.3327, 0.0147], ["Ga", 0.1668, 0.6671, 0.0545], ["Ga", 0.3335, 0.9998, 0.0555], ["Ga", 0.1663, 0.1662, 0.0543], ["Ga", 0.3333, 0.5002, 0.0552], ["Ga", 0.4995, 0.8327, 0.0544], ["Ga", 0.4998, 0.3327, 0.0555], ["Ga", 0.6676, 0.6669, 0.0541], ["Ga", 0.8336, 0.9996, 0.0555], ["Ga", 0.6658, 0.1661, 0.0552], ["Ga", 0.8341, 0.5007, 0.0541], ["Ga", 0.9997, 0.8337, 0.0539], ["Ga", 0.0002, 0.3337, 0.0553], ["N", 0.0, 0.5, 0.0683], ["N", 0.1667, 0.8333, 0.0683], ["N", 0.0, 0.0, 0.0683], ["N", 0.1667, 0.3333, 0.0683], ["N", 0.3333, 0.6667, 0.0683], ["N", 0.3333, 0.1667, 0.0683], ["N", 0.5, 0.5, 0.0683], ["N", 0.6667, 0.8333, 0.0683], ["N", 0.5, 0.0, 0.0683], ["N", 0.6667, 0.3333, 0.0683], ["N", 0.8333, 0.6667, 0.0683], ["N", 0.8333, 0.1667, 0.0683], ["Ga", 0.0, 0.5, 0.1096], ["Ga", 0.1667, 0.8333, 0.1096], ["Ga", 0.0, 0.0, 0.1096], ["Ga", 0.1667, 0.3333, 0.1096], ["Ga", 0.3333, 0.6667, 0.1096], ["Ga", 0.3333, 0.1667, 0.1096], ["Ga", 0.5, 0.5, 0.1096], ["Ga", 0.6667, 0.8333, 0.1096], ["Ga", 0.5, 0.0, 0.1096], ["Ga", 0.6667, 0.3333, 0.1096], ["Ga", 0.8333, 0.6667, 0.1096], ["Ga", 0.8333, 0.1667, 0.1096], ["N", 0.1667, 0.6667, 0.1231], ["N", 0.3333, 1.0, 0.1231], ["N", 0.1667, 0.1667, 0.1231], ["N", 0.3333, 0.5, 0.1231], ["N", 0.5, 0.8333, 0.1231], ["N", 0.5, 0.3333, 0.1231], ["N", 0.6667, 0.6667, 0.1231], ["N", 0.8333, 1.0, 0.1231], ["N", 0.6667, 0.1667, 0.1231], ["N", 0.8333, 0.5, 0.1231], ["N", 0.0, 0.8333, 0.1231], ["N", 1.0, 0.3333, 0.1231], ["Ga", 0.1667, 0.6667, 0.1644], ["Ga", 0.3333, 1.0, 0.1644], ["Ga", 0.1667, 0.1667, 0.1644], ["Ga", 0.3333, 0.5, 0.1644], ["Ga", 0.5, 0.8333, 0.1644], ["Ga", 0.5, 0.3333, 0.1644], ["Ga", 0.6667, 0.6667, 0.1644], ["Ga", 0.8333, 1.0, 0.1644], ["Ga", 0.6667, 0.1667, 0.1644], ["Ga", 0.8333, 0.5, 0.1644], ["Ga", 0.0, 0.8333, 0.1644], ["Ga", 1.0, 0.3333, 0.1644], ["N", 0.0, 0.5, 0.1779], ["N", 0.1667, 0.8333, 0.1779], ["N", 0.0, 0.0, 0.1779], ["N", 0.1667, 0.3333, 0.1779], ["N", 0.3333, 0.6667, 0.1779], ["N", 0.3333, 0.1667, 0.1779], ["N", 0.5, 0.5, 0.1779], ["N", 0.6667, 0.8333, 0.1779], ["N", 0.5, 0.0, 0.1779], ["N", 0.6667, 0.3333, 0.1779], ["N", 0.8333, 0.6667, 0.1779], ["N", 0.8333, 0.1667, 0.1779], ["Ga", 0.0, 0.5, 0.2191], ["Ga", 0.1667, 0.8333, 0.2191], ["Ga", 0.0, 0.0, 0.2191], ["Ga", 0.1667, 0.3333, 0.2191], ["Ga", 0.3333, 0.6667, 0.2191], ["Ga", 0.3333, 0.1667, 0.2191], ["Ga", 0.5, 0.5, 0.2191], ["Ga", 0.6667, 0.8333, 0.2191], ["Ga", 0.5, 0.0, 0.2191], ["Ga", 0.6667, 0.3333, 0.2191], ["Ga", 0.8333, 0.6667, 0.2191], ["Ga", 0.8333, 0.1667, 0.2191], ["N", 0.1667, 0.6667, 0.2327], ["N", 0.3333, 1.0, 0.2327], ["N", 0.1667, 0.1667, 0.2327], ["N", 0.3333, 0.5, 0.2327], ["N", 0.5, 0.8333, 0.2327], ["N", 0.5, 0.3333, 0.2327], ["N", 0.6667, 0.6667, 0.2327], ["N", 0.8333, 1.0, 0.2327], ["N", 0.6667, 0.1667, 0.2327], ["N", 0.8333, 0.5, 0.2327], ["N", 0.0, 0.8333, 0.2327], ["N", 1.0, 0.3333, 0.2327], ["H", 0.3333, 1.0, 0.2542], ["H", 0.1667, 0.1667, 0.2542], ["H", 0.3333, 0.5, 0.2542], ["H", 0.5, 0.8333, 0.2542], ["H", 0.6667, 0.6667, 0.2542], ["H", 0.6667, 0.1667, 0.2542], ["H", 0.8333, 0.5, 0.2542], ["H", 0.0, 0.8333, 0.2542], ["H", 1.0, 0.3333, 0.2542], ["O", 0.6723, 0.5845, 0.8323], ["O", 0.8064, 0.0312, 0.9202], ["O", 0.8715, 0.0946, 0.8002], ["Ti", 0.371, 0.2826, 0.8804], ["P", 0.6982, 0.8806, 0.8537], ["Ti", 0.5332, 0.3605, 0.9444], ["O", 0.0944, 0.6862, 0.782], ["O", 0.4779, 0.3271, 0.7026], ["Ti", 0.2873, 0.818, 0.767], ["O", 0.8111, 0.645, 0.6288], ["O", 0.348, 0.3257, 0.8381], ["O", 0.5236, 0.4436, 0.7909], ["P", 0.8334, 0.9463, 0.6492], ["P", 0.9317, 0.781, 0.7195], ["O", 0.2238, 0.4678, 0.848], ["O", 0.3758, 0.8847, 0.8751], ["O", 0.2826, 0.7743, 0.7307], ["Ti", 0.6882, 0.6044, 0.8732], ["O", 0.5978, 0.5147, 0.7403], ["O", 0.4748, 0.4557, 0.9646], ["O", 0.9293, 0.5806, 0.9181], ["O", 0.8019, 0.3317, 0.902], ["O", 0.8812, 0.2409, 0.7122], ["O", 0.646, 0.7576, 0.8735], ["P", 0.513, 0.3897, 0.7594], ["O", 0.7527, 0.3795, 0.7116], ["O", 0.1688, 0.4803, 0.919], ["P", 0.1683, 0.488, 0.9509], ["P", 0.3062, 0.4315, 0.8277], ["P", 0.8458, 0.344, 0.6381], ["O", 0.5858, 0.652, 0.6285], ["O", 0.8472, 0.2129, 0.6284], ["O", 0.6591, 0.7085, 0.7882], ["O", 0.8613, 0.6841, 0.958], ["O", 0.4634, 0.9863, 0.962], ["O", 0.1645, 0.3556, 0.9627], ["P", 0.8258, 0.6354, 0.9275], ["Ti", 0.1211, 0.3874, 0.8832], ["P", 0.2778, 0.2708, 0.6409], ["O", 0.0601, 0.7878, 0.7046], ["O", 0.2768, 0.14, 0.6286], ["O", 0.5835, 0.3017, 0.7609], ["Ti", 0.2385, 0.1922, 0.8001], ["O", 0.3816, 0.1519, 0.7988], ["P", 0.8922, 0.4809, 0.8907], ["O", 0.6334, 0.9256, 0.7822], ["O", 0.1102, 0.1961, 0.719], ["O", 0.1785, 0.9132, 0.7643], ["O", 0.9514, 0.2368, 0.8817], ["O", 0.23, 0.3655, 0.8001], ["O", 0.1561, 0.2888, 0.6294], ["O", 0.9614, 0.9765, 0.6313], ["O", 0.0249, 0.5048, 0.8772], ["O", 0.7145, 0.9311, 0.6303], ["O", 0.5715, 0.8332, 0.8319], ["O", 0.6382, 0.1357, 0.6895], ["O", 0.0884, 0.0846, 0.7789], ["Ti", 0.2928, 0.2187, 0.7103], ["O", 0.7085, 0.3373, 0.6295], ["O", 0.6399, 0.5328, 0.668], ["O", 0.1995, 0.8765, 0.9617], ["O", 0.1164, 0.0901, 0.8296], ["O", 0.5772, 0.0959, 0.8994], ["O", 0.4453, 0.5719, 0.8205], ["O", 0.4143, 0.3975, 0.6316], ["P", 0.8202, 0.0142, 0.9519], ["O", 0.334, 0.9954, 0.9187], ["Ti", 0.9686, 0.9905, 0.8088], ["P", 0.7731, 0.0738, 0.776], ["O", 0.6451, 0.3147, 0.9634], ["O", 0.726, 0.1803, 0.775], ["O", 0.6931, 0.8759, 0.962], ["O", 0.2869, 0.0525, 0.7102], ["O", 0.8318, 0.7359, 0.9052], ["Ti", 0.2512, 0.8767, 0.7046], ["Ti", 0.9314, 0.0978, 0.7142], ["O", 0.9749, 0.4778, 0.6278], ["O", 0.4369, 0.9952, 0.7619], ["O", 0.4177, 0.2724, 0.9155], ["O", 0.3287, 0.7063, 0.6307], ["P", 0.5888, 0.5905, 0.8074], ["O", 0.0374, 0.4915, 0.9617], ["O", 0.3913, 0.1223, 0.8723], ["O", 0.9555, 0.0138, 0.9604], ["O", 0.7751, 0.7943, 0.6633], ["O", 0.8249, 0.0439, 0.7486], ["O", 0.8052, 0.6602, 0.7073], ["O", 0.3522, 0.1383, 0.9624], ["O", 0.8715, 0.0414, 0.6747], ["P", 0.6986, 0.6499, 0.6467], ["O", 0.1892, 0.8307, 0.6292], ["O", 0.215, 0.2923, 0.8876], ["O", 0.9323, 0.7336, 0.7513], ["O", 0.8256, 0.8999, 0.8382], ["O", 0.8615, 0.3549, 0.6705], ["P", 0.3388, 0.9982, 0.951], ["O", 0.3573, 0.3026, 0.7518], ["Ti", 0.6531, 0.4698, 0.7048], ["P", 0.0427, 0.7888, 0.7761], ["P", 0.3243, 0.8378, 0.6398], ["O", 0.8202, 0.1427, 0.9648], ["O", 0.2564, 0.2494, 0.6727], ["P", 0.7693, 0.261, 0.697], ["O", 0.9357, 0.9179, 0.7186], ["O", 0.6778, 0.5101, 0.9242], ["O", 0.5213, 0.4706, 0.8786], ["O", 0.975, 0.8203, 0.8004], ["O", 0.5364, 0.0303, 0.816], ["O", 0.3191, 0.8423, 0.6723], ["O", 0.7152, 0.0149, 0.8658], ["P", 0.4241, 0.0199, 0.8886], ["P", 0.5285, 0.8951, 0.8072], ["O", 0.3, 0.622, 0.9614], ["Ti", 0.7714, 0.1448, 0.8955], ["Ti", 0.5261, 0.141, 0.7841], ["O", 0.455, 0.9707, 0.6296], ["O", 0.8049, 0.52, 0.8716], ["O", 0.3865, 0.782, 0.7966]]}, "definitions": "The barrier for holes is the channel's valence edge less the insulator's, and that for electrons is the insulator's conduction edge less the channel's. By our own rule, the glass's valence edge passes over one filled level for every 20 anions, which in oxides usually puts it 0.2 to 0.7 eV under the highest, and with nitrogen can put it further. Its conduction edge passes over up to as many empty levels that are spread over fewer than ten atoms.", "run_times": ["r²SCAN and HSE06 on the channel's crystal (4 atoms): 11 s on 16 vCPUs (Intel Xeon).", "melt, quench and vibrations of the glass with PET-MAD, 6 runs (109 atoms): 1,399 to 1,584 s each on 4 vCPUs (AMD EPYC, Intel Xeon).", "r²SCAN relaxation of the glass in the DFT code, 6 runs (109 atoms): 301 to 1,093 s each on 16 vCPUs (AMD EPYC, Intel Xeon).", "levels of the glass in the DFT code, once with HSE06 and twice with dielectric-dependent PBE0, 6 runs (109 atoms): 375 to 1,435 s each on 16 vCPUs (AMD EPYC, Intel Xeon).", "melt and quench of the insulator on the channel with PET-MAD, 10 runs (286 atoms): 1,087 to 2,784 s each on 16 vCPUs (AMD EPYC, Intel Xeon).", "r²SCAN relaxation of the stack in the DFT code, 10 runs (376 atoms): 444 to 765 s each on 16 vCPUs (AMD EPYC, Intel Xeon)."]}